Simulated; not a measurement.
{"formula": "Na4Np3TiS8", "space_group": "R-3m", "property": "Mössbauer parameters", "of": {"nucleus": "237Np"}, "method": {"name": "r²SCAN", "program": "dft", "known_error": "In our tests its isomer shifts missed 6 measured ones by 6 mm/s on average, of a range of 92."}, "notes": ["The parameters are for atoms at rest. They are calculated with harder PAW data than usual. Velocities are for the γ ray of 59.54 keV. The coupling is eQVzz, for the ground level's tabulated quadrupole moment Q of +3886 mb (Stone, IAEA, INDC(NDS)-0833, 2021).", "The isomer shift is against NpAl₂, from the density at the nucleus by a straight line that is fitted to the measured shifts of 6 sites. So few sites, of which only one is in a metal, make the known error itself unsure. The one of Np(VI) was missed by 16 mm/s when it was left out of the fit. We haven't compared this nucleus's calculated couplings with measured ones.", "Spin–orbit coupling is left out, which can move the gradients at and beside Np. In our tests it moved some heavy elements' by next to nothing, and Bi's in Bi₂Se₃ by over half.", "The gradients are those of the magnetic state, whose order, uneven filling of the orbitals or slight distortion can give a site a gradient or an asymmetry that the structure's symmetry forbids.", "The remaining notes are on the crystal's structure and ground state.", "A partly filled 5f shell has several states in r²SCAN, and a calculation can end in one that is up to 0.1 eV per atom above the lowest, with another gap and another ranking of the magnetic orders.", "The ground state's moments on neptunium are the spins alone, without the orbital moments that spin–orbit coupling brings. The real moments on neptunium, and their order, may be quite different, or they may vanish.", "r²SCAN puts the filled 5f levels of neptunium too high and the empty ones too low, which can close a gap, and then makes its magnetic order unreliable.", "r²SCAN can give a metal moments that are too large, or that the real one lacks, and can choose the wrong order."], "caution": "The crystal's structure or ground state is in some doubt; see the notes after the results.", "values": {"sites": {"Np": {"isomer_shift_mm_per_s": 18, "quadrupole_coupling_mm_per_s": null}}}, "structure": {"cell": {"a": 7.958, "c": 19.866}, "sites": [["Na", "3a", 0, 0, 0], ["Na", "9e", 0.5, 0, 0], ["Np", "9d", 0.5, 0, 0.5], ["Ti", "3b", 0, 0, 0.5], ["S", "6c", 0, 0, 0.2456], ["S", "18h", 0.1566, 0.8434, 0.5747]], "relaxed_in": "r²SCAN", "starting_structure": "a calculated one from the Alexandria database"}, "ground_state": {"method": "r²SCAN", "program": "dft", "energy_above_hull_meV_per_atom": 30, "magnetic_order": "ferromagnetic", "kind_of_order_is_decided_in_this_method": false}, "notes_on_the_results": {"notes": ["At Np the calculation gives a quadrupole coupling eQVzz of +21.40 to +33.33 mm/s, from Vzz = +10.9 to +17.0 and η = 0.06 to 0.20, with Vzz in 10²¹ V/m².", "No quadrupole coupling is given as a value, since the f shell may be partly filled, and this calculation can't be relied on for which of its orbitals are filled.", "No hyperfine field is given, since at Np it usually comes mostly from the 5f electrons' orbital moment, which needs spin–orbit coupling.", "The remaining notes are on the crystal's structure and ground state.", "The magnetic order is undecided, since an order that lay near or below parallel spins in rougher runs has no final run on this structure.", "A distortion to a lower symmetry strains the crystal by up to 0.3% and shifts atoms by up to 0.05 Å, which is averaged out in the structure that is given.", "The ground state's bands, in r²SCAN, touch or overlap only slightly, and that functional can close a real gap.", "Spin–orbit coupling takes the ground state's density of states at the Fermi level from 0.05 to 0.18 per eV per atom."]}, "run_times": {"this_property": ["r²SCAN single point with electric field gradients, with its SCF unconverged, 2 runs (16 atoms, spin-polarised, 800 eV cutoff): 14 min (240 k-points) and 24 min (8×8×8 k-mesh) on 16 vCPUs (Intel Xeon).", "r²SCAN single point with electric field gradients, 2 runs (16 atoms, spin-polarised, 800 eV cutoff): 16 min (240 k-points) and 37 min (8×8×8 k-mesh) on 32 vCPUs (Intel Xeon).", "Together these used 39 vCPU-hours."]}}